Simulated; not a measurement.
{"formula": "LiAg3O2", "space_group": "Ibam", "property": "quasiparticle band gap", "method": {"name": "G₀W₀ from r²SCAN with the DFT code's correction for the incomplete basis, without phonons or spin–orbit coupling, but for the values that name the coupling", "program": "The DFT code, with the basis correction from", "known_error": "In our tests on 29 compounds of Ag, G₀W₀ from r²SCAN with the basis correction and the self-energy's diagonal alone missed 16 measured band gaps by 0.2 eV on average (by 7% in the median) and by 0.4 at worst, and was too wide in 4 and too narrow in 12. It lay from 0.27 eV below to 0.70 eV above the 13 measured optical gaps, which excitons can lower, and differed from them by 9% in the median. Spin–orbit coupling was included in those tests."}, "notes": ["For the gap with spin–orbit coupling, each band edge is moved as the coupling moves it in r²SCAN."], "values": {"band_gap_eV": 1.89, "gap_type": "direct", "valence_top_at": "Γ", "conduction_bottom_at": "Γ", "least_direct_gap_eV": 1.89, "numerical_error_eV": 0.25, "quasiparticle_weight_at_valence_top": 0.73, "quasiparticle_weight_at_conduction_bottom": 0.75, "gap_between_the_same_states_in_r²SCAN_eV": 1.02, "gap_between_the_same_states_with_bare_exchange_eV": 7.8, "band_gap_with_spin_orbit_eV": 1.88, "least_direct_gap_with_spin_orbit_eV": 1.88}, "structure": {"cell": {"a": 5.963, "b": 9.948, "c": 5.657}, "sites": [["Li", "4a", 0, 0, 0.25], ["Ag", "4d", 0.5, 0, 0], ["Ag", "8e", 0.25, 0.25, 0.25], ["O", "8j", 0.1808, 0.0959, 0]], "relaxed_in": "r²SCAN", "starting_structure": "a measured one from the Crystallography Open Database"}, "ground_state": {"method": "r²SCAN", "program": "dft", "energy_above_hull_meV_per_atom": 0, "band_gap_eV": 1.02, "magnetic_order": "none"}, "notes_on_the_results": {"notes": ["On 80 k-points, with the screening and the empty bands cut off at 100 eV, G₀W₀'s gap is an unconverged 1.70 eV between the final edge states. Extrapolating the mesh, from 32 and 80 points, changes that by 0.00 eV. The DFT code's own correction for the incomplete basis, taken from two further runs on that finer mesh, one without it and one with it and with the program's own choice of bands and screening cutoff, changes it by +0.18 eV. The numerical error is about ±0.25 eV, mostly from the basis. The basis's share of that error isn't measured for this crystal, but is taken as 40% of the correction, and at least 0.25 eV.", "The compact d levels of Ag converge very slowly with the basis in GW, so where they form a band edge, the gap rests on the DFT code's correction for that basis, and may be off by a few tenths of an eV.", "Spin–orbit coupling changes r²SCAN's gap by under 0.02 eV.", "As is usual, this G₀W₀ takes only the self-energy's diagonal, and linearises the quasiparticle equation. The weights Z are from the runs without the basis correction.", "The DFT code gives the quasiparticle levels and their correction for the basis, and our own scripts extrapolate them in k-points and interpolate them onto a denser mesh of k-points."]}, "run_times": {"this_property": ["G₀W₀@r²SCAN quasiparticle energies with their ground state (12 atoms, 32 k-points, 453 bands, 100 eV screening cutoff): 36 s on 4 vCPUs (Intel Xeon).", "G₀W₀@r²SCAN quasiparticle energies with their ground state (12 atoms, 80 k-points, 453 bands, 100 eV screening cutoff): 34 s on 16 vCPUs (Intel Xeon).", "r²SCAN single point with band energies (12 atoms, 72 k-points, bands at 20 k-points): 17 s on 4 vCPUs (Intel Xeon).", "G₀W₀@r²SCAN quasiparticle energies without the basis correction, with their ground state (12 atoms, 80 k-points, 453 bands, 100 eV screening cutoff): 2.9 min on 4 vCPUs (Intel Xeon).", "G₀W₀@r²SCAN quasiparticle energies with the basis correction, with their ground state (12 atoms, 80 k-points, 314 bands, 100 eV screening cutoff): 2.3 min on 4 vCPUs (Intel Xeon).", "r²SCAN+SOC single point with band energies (12 atoms, 72 k-points, with a search for the band edges over many further k-points): 13 s on 16 vCPUs (Intel Xeon).", "Together these used 37 vCPU-minutes."]}}